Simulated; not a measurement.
{"formula": "MoFe4Al3", "space_group": "P4/mmm", "property": "magnetocrystalline anisotropy and orbital moments", "method": {"name": "r²SCAN with spin–orbit coupling, in the projected form, by second variation, summed by tetrahedra, without the spins' canting", "program": "dft", "known_error": "On 20 ferromagnetic metals in our tests, given their measured structures and orders, it had the measured easy direction for 16 and the anisotropy constant within a factor of two for 10, but another order can reverse its sign. r²SCAN has no unique form for spins that can tilt. On 60 random magnets with small cells, in the DFT code but with smearing, older PAW data and coarser k-meshes, the spin–orbit part in its multicollinear form, which we trust less, differed from the projected form's by a median of 21%, and had the other sign for 6."}, "notes": ["The anisotropy is for 0 K, and includes the dipolar energy. We haven't tested the orbital moments against measurements.", "The remaining notes are on the crystal's structure and ground state.", "r²SCAN puts the magnetic metals Cr, Fe and Co too low in energy beside many of their compounds, so one that has been made can seem unstable, most of all where that element is among its competing phases.", "r²SCAN can give a metal moments that are too large, or that the real one lacks, and can choose the wrong order."], "caution": "Some of these results are doubtful; see the notes after them.", "structure": {"cell": {"a": 4.247, "c": 5.689}, "sites": [["Mo", "1a", 0, 0, 0], ["Fe", "4i", 0, 0.5, 0.2553], ["Al", "1b", 0, 0, 0.5], ["Al", "1c", 0.5, 0.5, 0], ["Al", "1d", 0.5, 0.5, 0.5]], "relaxed_in": "r²SCAN", "starting_structure": "a calculated one from the Alexandria database"}, "values": {"anisotropy_constant_MJ_per_m3": 0.081, "anisotropy_energy_meV_per_magnetic_atom": 0.013, "easy_axis": "c", "hard_axis": "[110]", "direction_is_clear_of_the_k_point_error": true, "orbital_moments_μB": {"spins along c": {"Fe": 0.054}, "spins along [1 −1 0]": {"Fe": 0.06}}}, "ground_state": {"method": "r²SCAN", "program": "dft", "energy_above_hull_meV_per_atom": 105, "magnetic_order": "antiferromagnetic"}, "notes_on_the_results": {"notes": ["In the calculated order, spins are parallel out to 2.91 Å, and opposed in half of the Fe–Fe pairs at 3.00 Å and in half at 4.10 Å. The real crystal's pattern can be another.", "Spin–orbit coupling is added to the collinear state by second variation. In r²SCAN the spin moments within atomic spheres are Fe ±2.30 μB.", "The easiest direction is c. Spins along [1 −1 0] cost 0.0130 meV per magnetic atom more, and along [110], the hardest, 0.1770. The barrier between the first two is K = 0.081 MJ/m³, to within about 0.037 from the k-points and how they are summed. The order has less symmetry than the crystal, and these directions are for one of its domains.", "In meV per magnetic atom, the energy along [1 −1 0] less that along c is made of −0.0035 from spin–orbit coupling in second variation with smearing, +0.0118 from removing the smearing and +0.0046 from the dipolar fields between the atoms (without a sample's shape). Half the change in each element's spin–orbit energy is Mo +0.0306, Fe −0.0394, Al +0.0018. That splits what two elements cause together equally between them, and would add up to the first part if second order were exact. The shares leave out what removing the smearing adds, so they are at best a rough guide to which element causes the anisotropy.", "Orbital moments are means over a site's atoms, projected on orthogonalised (Löwdin) atomic orbitals, in second variation, and positive where parallel to the atom's spin.", "The elements' parts nearly cancel, so second variation may be far off a self-consistent result.", "The dipolar part is summed over the spin density of the run without spin–orbit coupling. It leaves out each atom's field on itself, taking an atom to be all the points that lie nearest to it. With touching spheres as the atoms, it would be +0.0036 meV per magnetic atom, in place of +0.0046.", "In its projected form, r²SCAN sees the spin density only along the direction that is being tested, so a tilt of the spins away from that direction has no exchange field. Symmetry lets the spins cant when they lie along some of these directions. The projected form leaves out the energy of that canting, which can exceed the whole anisotropy, and reverse its sign.", "The finest k-mesh has 1,728 points. The directions' energies are summed on it by tetrahedra, which have no smearing but converge more slowly with the k-mesh. The density, the spin and orbital moments and the elements' shares have a Gaussian smearing of 0.1 eV. The PAW data and the cutoff, of 561 eV, are the defaults of the DFT code.", "The remaining notes are on the crystal's structure and ground state.", "In its magnetic order, a distortion strains the crystal by up to 0.9%, which is averaged out in the structure that is given."]}, "run_times": {"this_property": ["r²SCAN single point (16 atoms, 216 k-points, spin-polarised): 45 s on 8 vCPUs (Intel Xeon).", "NumPy and SciPy, dipolar sum over the spin density: 10 s on 8 vCPUs (Intel Xeon).", "r²SCAN single point with force-theorem magnetic anisotropy, continued from the converged state (16 atoms, 216 k-points, 1,728-point k-mesh for the non-self-consistent bands, spin-polarised): 8.1 min on 8 vCPUs (Intel Xeon).", "Together these used 72 vCPU-minutes."]}}